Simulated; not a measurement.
{"material": "amorphous ZrO₂", "defect": "Cr in place of Zr", "method": "These results are calculated by density functional theory, in the hybrid HSE06 unless a key names another functional. The film is modelled by 6 periodic cells, with no surface, which were chosen from 12 for a low energy and a wide gap. First the learned potential PET-MAD-S 1.6 quenched them from the melt at about 70 K/ps, with springs to keep hot anions from pairing. r²SCAN then aged each by keeping whichever of over 100 local disturbances lowered it, and r²SCAN+rVV10 relaxed it to zero stress. Plain r²SCAN then relaxed its atoms once more. Each site is a random Zr atom of a cell. The film only relaxes about the defect, and isn't melted or annealed with it, so an impurity that was there during growth may be bonded otherwise. Our plane-wave PAW DFT code relaxed each charge at fixed volume and spin, first in r²SCAN (500 eV) from distorted starts and from the neighbouring charges' structures, and then in HSE06 (450 eV) from the best of those, and at some sites also from the bond that two holes make in the cell with nothing added, at Γ. Spin–orbit coupling and zero-point motion are left out. Charged cells have Kumagai and Oba's correction, and vertical levels that of Gake et al., both in our own code, with the film's dielectric constants from perturbation theory in r²SCAN, at Γ in one to three of its cells. A carrier that is trapped away from the defect gets a point charge of its own, even in a neutral cell. Where such a neutral has one pair and no spin, the defect's point charge is shifted by the dipole of the ions' moves. With a distant carrier the correction is rough, and can be off by more than the error stated below.", "known_error": "In our tests, mostly on vacancies, H and main-group guests in oxides and nitrides, a site's thermodynamic level in HSE06 moved by 0.05 eV in VASP at the same structures (root mean square), by 0.2 in a cell four times as large, and by 0.2 with 60% more starts, which moved a mean of six sites by 0.1. Most hardly moved, and a few by 1 eV or more. Those starts moved HSE06's vertical levels by 0.4 eV, and formation energies in both HSE06 and r²SCAN by 0.2, apart from two sites in Si₃N₄. Where we compared them, HSE06's gaps of such cells lay from about 1.5 eV under measured ones (SiO₂ and AlN) to about 1 over (Nb₂O₅), so whether a level near an edge is in a real film's gap isn't settled.", "check_against_measurements": "In HSE06, eleven vertical levels in amorphous oxides were 0.9 eV from measured absorption, photoemission and detrapping energies (root mean square), which misses our bar of 0.6, though an absorption also has the attraction that these leave out. The error in a change was 1.2 eV, against 2.1 for predicting none. HSE06's thermodynamic levels in two silicate glasses failed against redox potentials in melts: under 80% of pairs were in order, and changes were worse than predicting none. A melt compensates each charge and these cells don't, and the errors follow the defect's charge, by about 1 eV for each unit.", "definitions": "A level is the Fermi level at which two relaxed charges are equal in energy, whatever barrier lies between them. A vertical level keeps the atoms of its first charge, and has no attraction between electron and hole. Each method's edges are its own highest filled and lowest empty levels of the same cell with nothing added. They can be tail states, and they and the film's own traps can lie on the miscoordinated atoms that a fast quench leaves. U is the level at which a charge gains an electron less that at which it loses one. It is given only at sites where every carrier is on or beside the defect, and the spin on the Cr changes in both steps with no bond between anions made or broken, so its mean needn't be the difference of the mean levels. A carrier counts as spread if under about half of it lies in a sphere of 15 atoms' volume. So small a cell can't hold a shallow, hydrogen-like state. A state with no unpaired electron is spin-restricted. Each method has its own state of each charge, which is the lowest that it found before any correction, except that one with a spread carrier has to be 0.7 eV lower to count, and one with a carrier trapped elsewhere 0.5 eV. Charges that weren't tried can be lower, as the film itself can trap further carriers. A bond is any contact within 0.45 Å of the covalent radii's sum that no third atom bridges at over 80°. But two cations, or two anions, that have two N or O neighbours in common count as bonded only if they share a filled orbital near the gap. Formation energies have the Fermi level at the method's own valence edge, and exchange atoms with bcc Cr and ω-Zr. They leave out what the glass itself gained, where undoing the defect shows a gain. If the Cr held all the change, its formal valence would be the charge plus 4. An atom's spin or share is that in its Voronoi cell. Where a state lists contacts between the film's cations, two that have an N or O neighbour in common appear only if they share a filled orbital near the gap. A real bond can be missing from that list.", "charges_tried": ["+2", "+1", "0", "−1", "−2"], "site": "5 of 6", "place_angstrom": [2.85, 6.77, 3.14], "bonds_of_the_Zr_that_was_there_in_r2scan": "O at 2.08, O at 2.11, O at 2.14, O at 2.15, O at 2.16, O at 2.23, O at 2.27 Å", "the_host_cells_atoms_by_number_of_bonds_in_r2scan": {"O": {"2": 2, "3": 42, "4": 27, "5": 1}, "Zr": {"5": 1, "6": 13, "7": 16, "8": 6}}, "structure_before_relaxing_made_from_the_r2scan_host": {"lattice_angstrom": [[11.204, 0.225, 0.148], [0.222, 10.818, -0.21], [0.147, -0.21, 11.094]], "positions_angstrom": {"O1": [10.89, 10.2, 6.5], "O2": [0.36, 4.47, 8.98], "O3": [2.7, 1.7, 4.26], "O4": [1.97, 10.28, 7.81], "O5": [10.08, 2.82, 10.54], "O6": [5.48, 2.83, 4.78], "O7": [5.04, 0.45, 3.21], "O8": [6.17, 8.89, 4.09], "O9": [1.92, 9.09, 10.5], "O10": [4.14, 3.15, 9.76], "O11": [0.84, 1.11, 2.37], "O12": [7.77, 1.85, 2.73], "O13": [2.63, 1.55, 0.39], "O14": [1.19, 3.8, 0.32], "O15": [4.67, 7.08, 9.78], "O16": [3.24, 2.9, 6.46], "O17": [1.28, 7.68, 4.29], "O18": [2.52, 5.21, 7.84], "O19": [7.47, 0.06, 6.06], "O20": [2.7, 5.44, 1.47], "O21": [10.28, 1.81, 4.56], "O22": [6.87, 7.38, 0.7], "O23": [0.3, 4.13, 6.04], "O24": [10.19, 2.56, 7.76], "O25": [10.8, 9.93, 1.43], "O26": [4.38, 7.54, 1.71], "O27": [7.12, 6.85, 3.22], "O28": [11.03, 7.25, 10.78], "O29": [4.79, 0.23, 5.97], "O30": [9.69, 4.94, 4.52], "O31": [9.7, 10.87, 9.05], "O32": [9.7, 5.46, 0.85], "O33": [10.07, 2.91, 2.05], "O34": [9.14, 7.84, 1.9], "O35": [2.51, 10.11, 5.38], "O36": [2.15, 5.13, 4.26], "O37": [9.0, 8.88, 10.55], "O38": [9.23, 0.97, 0.76], "O39": [6.36, 2.26, 7.9], "O40": [8.51, 8.19, 6.68], "O41": [6.8, 10.05, 9.03], "O42": [8.43, 10.26, 3.4], "O43": [9.81, 7.74, 4.38], "O44": [4.18, 0.34, 8.48], "O45": [7.2, 5.64, 5.64], "O46": [0.42, 6.78, 6.59], "O47": [3.89, 7.79, 4.62], "O48": [4.35, 9.53, 10.66], "O49": [1.83, 1.82, 8.64], "O50": [10.95, 10.18, 3.94], "O51": [1.6, 7.66, 1.62], "O52": [2.91, 10.03, 2.82], "O53": [8.48, 4.42, 7.31], "O54": [7.82, 2.66, 5.45], "O55": [4.72, 5.53, 3.45], "O56": [4.66, 5.13, 5.95], "O57": [5.74, 7.42, 6.9], "O58": [7.32, 7.23, 9.29], "O59": [0.99, 1.46, 6.32], "O60": [2.79, 7.69, 7.61], "O61": [0.53, 0.34, 10.2], "O62": [7.14, 1.96, 10.75], "O63": [0.31, 8.46, 8.47], "O64": [6.81, 9.99, 0.74], "O65": [9.6, 6.25, 8.82], "O66": [7.54, 4.67, 2.09], "O67": [2.15, 6.25, 10.26], "O68": [5.98, 4.94, 8.21], "O69": [3.77, 3.03, 2.38], "O70": [11.19, 6.23, 2.79], "O71": [7.97, 4.44, 10.28], "O72": [5.27, 4.54, 0.44], "Zr73": [6.42, 3.89, 6.37], "Zr74": [3.07, 7.94, 0.08], "Zr75": [6.74, 1.24, 4.27], "Zr76": [5.82, 5.89, 1.76], "Zr77": [6.13, 8.51, 10.31], "Zr78": [9.62, 4.12, 9.04], "Zr79": [8.42, 3.24, 0.89], "Zr80": [3.2, 1.03, 2.34], "Zr81": [0.26, 2.06, 0.53], "Zr82": [7.96, 0.06, 10.62], "Zr83": [11.11, 0.8, 8.26], "Zr84": [11.08, 8.49, 2.81], "Zr85": [0.84, 6.49, 8.65], "Zr86": [8.92, 6.85, 10.73], "Zr87": [10.99, 9.47, 10.43], "Zr88": [6.07, 3.49, 9.68], "Zr89": [9.68, 0.8, 2.75], "Zr90": [4.27, 6.28, 7.85], "Zr91": [3.67, 3.69, 4.51], "Zr92": [6.09, 0.3, 7.6], "Zr93": [0.67, 5.75, 0.69], "Zr94": [7.34, 8.83, 2.36], "Zr95": [0.93, 0.61, 4.47], "Zr96": [1.55, 3.49, 7.53], "Zr97": [9.26, 9.5, 5.44], "Zr98": [7.84, 6.55, 7.5], "Zr99": [3.29, 3.73, 0.51], "Zr100": [2.96, 0.88, 6.88], "Zr101": [2.69, -0.08, 9.9], "Zr102": [9.7, 3.31, 5.79], "Zr103": [1.42, 8.63, 6.53], "Zr104": [9.01, 5.92, 2.86], "Zr105": [5.75, 6.85, 4.9], "Zr106": [4.32, 9.78, 4.24], "Zr107": [0.25, 5.83, 4.84], "Cr108": [2.85, 6.77, 3.14]}}, "gap_in_hse06_ev": 5.26, "gap_in_r2scan_ev": 4.09, "levels": [{"charges": "+2/+1", "above_valence_edge_in_hse06_ev": 1.31, "below_conduction_edge_in_hse06_ev": 3.95, "above_valence_edge_in_r2scan_ev": 0.07, "notes_on_hse06": ["Here a carrier lies mainly on the film's atoms beyond the defect's first neighbours at charge +2, in a trap that the film has anyway or that the defect made."]}, {"charges": "+1/0", "above_valence_edge_in_hse06_ev": 1.12, "below_conduction_edge_in_hse06_ev": 4.14, "above_valence_edge_in_r2scan_ev": 0.8}, {"charges": "0/−1", "above_valence_edge_in_hse06_ev": 2.16, "below_conduction_edge_in_hse06_ev": 3.1, "above_valence_edge_in_r2scan_ev": 1.61}, {"charges": "−1/−2", "above_valence_edge_in_hse06_ev": 3.78, "below_conduction_edge_in_hse06_ev": 1.48, "above_valence_edge_in_r2scan_ev": 3.29}, {"charges": "+2/0", "above_valence_edge_in_hse06_ev": 1.22, "below_conduction_edge_in_hse06_ev": 4.04, "above_valence_edge_in_r2scan_ev": 0.44, "notes_on_hse06": ["Here a carrier lies mainly on the film's atoms beyond the defect's first neighbours at charge +2, in a trap that the film has anyway or that the defect made."]}], "vertical_levels": [{"from_charge": "+1", "to_charge": "0", "above_valence_edge_in_hse06_ev": 2.21, "below_conduction_edge_in_hse06_ev": 3.05}, {"from_charge": "0", "to_charge": "+1", "above_valence_edge_in_hse06_ev": 0.09, "below_conduction_edge_in_hse06_ev": 5.17}, {"from_charge": "0", "to_charge": "−1", "above_valence_edge_in_hse06_ev": 3.68, "below_conduction_edge_in_hse06_ev": 1.58}, {"from_charge": "−1", "to_charge": "0", "above_valence_edge_in_hse06_ev": 0.81, "below_conduction_edge_in_hse06_ev": 4.45}, {"from_charge": "−1", "to_charge": "−2", "above_valence_edge_in_hse06_ev": 5.13, "below_conduction_edge_in_hse06_ev": 0.13}, {"from_charge": "−2", "to_charge": "−1", "above_valence_edge_in_hse06_ev": 2.35, "below_conduction_edge_in_hse06_ev": 2.91}], "u_by_charge_in_hse06_ev": {"0": 1.04, "−1": 1.62}, "states_in_hse06": [{"charge": "+2", "unpaired_electrons": 2, "carriers": "some trapped elsewhere in the film", "lowest_of_the_charges_tried_at_fermi_levels": "below 1.22 eV", "formation_energy_in_r2scan_ev": 4.48, "correction_included_in_hse06_ev": 0.19, "bonds_of_the_added_Cr": "O at 1.74, O at 1.79, O at 1.79, O at 1.97, O at 2.04 Å", "new_bonds_between_anions": ["O9–O63 at 1.45 Å"], "atoms_with_most_spin": [{"atom": "Cr108", "spin": 1.95}], "trapped_pairs": [{"what": "two holes, in a new bond", "mainly_on": [{"atom": "O9", "from_the_added_atom_angstrom": 5.6, "bonds": "O at 1.45, Zr at 2.19, Zr at 2.37, Zr at 2.45 Å"}, {"atom": "O63", "from_the_added_atom_angstrom": 5.9, "bonds": "O at 1.45, Zr at 2.20, Zr at 2.25, Zr at 2.38 Å"}]}], "other_minima": [{"uncorrected_energy_over_this_in_hse06_ev": 0.33, "unpaired_electrons": 2}, {"uncorrected_energy_over_this_in_hse06_ev": 1.0, "unpaired_electrons": 0, "carriers": "on or beside the defect"}], "unpaired_electrons_tried_in_either_method": [0, 2], "starts": {"HSE06": 3, "r²SCAN": 25}, "largest_force_ev_per_angstrom": 0.031, "relaxed_positions_of_atoms_that_moved_over_0.15_angstrom": {"O1": [10.88, 10.04, 6.79], "O2": [0.33, 4.56, 8.84], "O9": [1.9, 8.66, 9.66], "O10": [4.15, 2.99, 9.85], "O11": [0.93, 1.24, 2.37], "O14": [1.18, 3.92, 0.64], "O15": [4.53, 7.13, 9.7], "O18": [2.61, 5.08, 7.91], "O20": [2.68, 6.19, 1.84], "O22": [7.14, 7.27, 0.73], "O24": [10.36, 2.65, 7.71], "O25": [10.7, 10.13, 1.69], "O26": [4.82, 7.72, 1.24], "O28": [11.11, 7.09, 10.52], "O31": [9.43, 11.25, 8.82], "O34": [9.28, 7.92, 2.04], "O36": [2.21, 5.2, 4.43], "O37": [9.35, 8.97, 10.5], "O41": [6.65, 10.05, 9.17], "O43": [9.95, 7.81, 4.58], "O46": [0.4, 6.88, 6.71], "O47": [3.87, 7.74, 4.48], "O48": [3.98, 9.5, 10.78], "O49": [1.67, 1.82, 8.73], "O50": [11.03, 10.21, 4.19], "O51": [1.13, 8.05, 1.1], "O58": [7.27, 7.41, 9.36], "O60": [2.81, 7.57, 7.45], "O61": [0.55, 0.11, 10.36], "O63": [0.79, 8.54, 8.74], "O64": [6.91, 9.86, 0.75], "O65": [9.35, 6.16, 8.81], "O67": [2.32, 5.84, 10.5], "O69": [3.66, 3.18, 2.3], "O71": [7.95, 4.23, 10.26], "O72": [5.15, 4.74, 0.32], "Zr74": [3.09, 7.69, 0.25], "Zr77": [5.98, 8.43, 10.51], "Zr84": [11.11, 8.57, 3.01], "Zr85": [1.17, 6.38, 8.63], "Zr86": [8.96, 6.96, 10.61], "Zr87": [11.29, 9.23, 10.97], "Zr89": [9.55, 0.93, 2.83], "Zr93": [0.55, 5.85, 0.77], "Zr97": [9.27, 9.51, 5.62], "Zr99": [3.23, 3.88, 0.4], "Cr108": [2.91, 6.54, 3.57]}}, {"charge": "+1", "unpaired_electrons": 1, "carriers": "on or beside the defect", "formation_energy_in_r2scan_ev": 4.54, "correction_included_in_hse06_ev": 0.03, "bonds_of_the_added_Cr": "O at 1.66, O at 1.72, O at 1.75, O at 1.76, O at 2.05 Å", "atoms_with_most_spin": [{"atom": "Cr108", "spin": 1.04}], "other_minima": [{"uncorrected_energy_over_this_in_hse06_ev": 0.07, "unpaired_electrons": 3, "carriers": "some trapped elsewhere in the film"}, {"uncorrected_energy_over_this_in_hse06_ev": 0.56, "unpaired_electrons": 3, "carriers": "some trapped elsewhere in the film"}, {"uncorrected_energy_over_this_in_hse06_ev": 1.57, "unpaired_electrons": 1, "carriers": "some trapped elsewhere in the film"}], "unpaired_electrons_tried_in_either_method": [1, 3], "starts": {"HSE06": 4, "r²SCAN": 26}, "largest_force_ev_per_angstrom": 0.018, "relaxed_positions_of_atoms_that_moved_over_0.15_angstrom": {"O1": [10.84, 10.24, 6.72], "O2": [0.32, 4.62, 8.79], "O3": [2.73, 1.74, 4.09], "O4": [2.0, 10.41, 7.88], "O5": [10.17, 2.94, 10.49], "O7": [5.2, 0.32, 3.28], "O8": [6.07, 8.73, 4.09], "O9": [2.39, 9.21, 10.46], "O10": [4.21, 2.5, 10.15], "O11": [0.35, 1.21, 2.42], "O12": [7.77, 1.75, 2.96], "O13": [2.27, 1.67, 0.58], "O14": [1.19, 3.97, 0.61], "O15": [4.52, 7.47, 9.72], "O17": [1.44, 7.43, 3.88], "O20": [2.71, 6.18, 1.86], "O22": [7.06, 7.31, 0.67], "O23": [0.32, 4.17, 5.86], "O24": [10.41, 2.77, 7.72], "O25": [10.57, 10.0, 1.53], "O26": [4.78, 7.88, 1.26], "O27": [7.16, 6.69, 3.2], "O28": [11.08, 7.16, 10.44], "O31": [9.39, 11.42, 8.81], "O32": [9.59, 5.67, 0.55], "O33": [9.88, 3.55, 2.05], "O37": [9.44, 9.11, 10.39], "O38": [9.26, 1.28, 0.88], "O41": [6.77, 10.13, 9.23], "O42": [8.47, 10.11, 3.6], "O43": [10.07, 7.84, 4.62], "O47": [3.8, 7.66, 4.42], "O48": [4.54, 10.44, 11.15], "O50": [11.08, 10.19, 4.04], "O51": [1.06, 7.91, 1.1], "O52": [2.99, 10.17, 2.71], "O58": [7.24, 7.54, 9.34], "O62": [7.04, 1.85, 10.87], "O63": [0.54, 8.49, 8.58], "O64": [7.1, 9.87, 0.83], "O65": [9.31, 6.25, 8.8], "O66": [7.35, 4.6, 1.86], "O67": [2.27, 6.02, 10.41], "O68": [5.85, 4.9, 8.3], "O69": [3.91, 3.0, 2.22], "O71": [7.85, 4.17, 10.17], "O72": [4.94, 4.85, 0.17], "Zr74": [3.04, 7.78, 0.23], "Zr75": [6.76, 1.16, 4.48], "Zr76": [5.83, 5.93, 1.61], "Zr77": [6.02, 8.6, 10.57], "Zr79": [8.37, 3.23, 0.73], "Zr80": [3.7, 0.83, 1.98], "Zr81": [0.13, 2.16, 0.65], "Zr82": [8.14, 0.07, 10.59], "Zr83": [11.05, 0.91, 8.38], "Zr85": [1.11, 6.49, 8.56], "Zr86": [8.94, 7.16, 10.57], "Zr87": [11.51, 9.25, 10.79], "Zr88": [6.01, 3.32, 9.73], "Zr89": [9.57, 0.79, 2.89], "Zr91": [3.71, 3.51, 4.47], "Zr93": [0.44, 5.85, 0.63], "Zr94": [7.41, 8.72, 2.46], "Zr95": [0.97, 0.73, 4.38], "Zr97": [9.31, 9.53, 5.59], "Zr98": [7.7, 6.63, 7.54], "Zr101": [2.77, 0.27, 9.98], "Zr103": [1.4, 8.81, 6.74], "Zr104": [9.02, 5.63, 2.65], "Zr105": [5.76, 6.72, 4.84], "Cr108": [2.88, 6.51, 3.48]}}, {"charge": "0", "unpaired_electrons": 2, "carriers": "on or beside the defect", "lowest_of_the_charges_tried_at_fermi_levels": "above 1.22 eV and below 2.16 eV", "formation_energy_in_r2scan_ev": 5.35, "bonds_of_the_added_Cr": "O at 1.75, O at 1.81, O at 1.81, O at 1.86, O at 2.04 Å", "atoms_with_most_spin": [{"atom": "Cr108", "spin": 1.93}], "unpaired_electrons_tried_in_either_method": [0, 2], "starts": {"HSE06": 2, "r²SCAN": 18}, "largest_force_ev_per_angstrom": 0.02, "relaxed_positions_of_atoms_that_moved_over_0.15_angstrom": {"O1": [10.84, 10.23, 6.71], "O2": [0.32, 4.61, 8.78], "O3": [2.71, 1.79, 4.06], "O7": [5.19, 0.33, 3.28], "O8": [6.1, 8.75, 4.09], "O9": [2.41, 9.2, 10.48], "O10": [4.18, 2.59, 10.15], "O11": [0.36, 1.21, 2.4], "O12": [7.78, 1.76, 2.95], "O13": [2.27, 1.7, 0.59], "O14": [1.18, 3.96, 0.56], "O15": [4.53, 7.46, 9.71], "O17": [1.4, 7.47, 3.9], "O20": [2.76, 6.03, 1.69], "O22": [7.06, 7.32, 0.67], "O23": [0.31, 4.18, 5.86], "O24": [10.4, 2.76, 7.7], "O25": [10.6, 10.0, 1.53], "O26": [4.78, 7.89, 1.27], "O27": [7.17, 6.71, 3.2], "O28": [11.09, 7.15, 10.45], "O31": [9.4, 11.41, 8.81], "O32": [9.6, 5.66, 0.55], "O33": [9.89, 3.52, 2.03], "O37": [9.45, 9.1, 10.4], "O38": [9.25, 1.27, 0.87], "O41": [6.76, 10.13, 9.22], "O42": [8.47, 10.13, 3.59], "O43": [10.03, 7.84, 4.59], "O47": [3.83, 7.69, 4.41], "O48": [4.54, 10.48, 11.16], "O50": [11.07, 10.21, 4.05], "O51": [1.08, 7.91, 1.09], "O52": [2.97, 10.21, 2.73], "O58": [7.25, 7.53, 9.34], "O62": [7.04, 1.85, 10.85], "O63": [0.55, 8.49, 8.57], "O64": [7.1, 9.88, 0.82], "O65": [9.31, 6.25, 8.8], "O66": [7.37, 4.61, 1.85], "O67": [2.26, 6.02, 10.32], "O68": [5.85, 4.9, 8.29], "O69": [3.94, 3.02, 2.22], "O71": [7.85, 4.17, 10.16], "O72": [5.0, 4.87, 0.15], "Zr74": [3.05, 7.72, 0.23], "Zr75": [6.76, 1.16, 4.47], "Zr77": [6.03, 8.6, 10.57], "Zr79": [8.37, 3.23, 0.73], "Zr80": [3.69, 0.86, 1.99], "Zr81": [0.14, 2.17, 0.64], "Zr82": [8.15, 0.06, 10.58], "Zr83": [11.06, 0.91, 8.37], "Zr85": [1.09, 6.49, 8.54], "Zr86": [8.95, 7.15, 10.58], "Zr87": [11.53, 9.24, 10.79], "Zr88": [6.01, 3.32, 9.73], "Zr89": [9.58, 0.79, 2.88], "Zr91": [3.71, 3.54, 4.47], "Zr93": [0.48, 5.86, 0.63], "Zr94": [7.42, 8.72, 2.46], "Zr95": [0.99, 0.73, 4.36], "Zr96": [1.45, 3.46, 7.42], "Zr98": [7.7, 6.63, 7.54], "Zr101": [2.77, 0.27, 10.0], "Zr103": [1.4, 8.8, 6.71], "Zr104": [9.02, 5.65, 2.64], "Cr108": [2.9, 6.48, 3.44]}}, {"charge": "−1", "unpaired_electrons": 3, "carriers": "on or beside the defect", "lowest_of_the_charges_tried_at_fermi_levels": "above 2.16 eV and below 3.78 eV", "formation_energy_in_r2scan_ev": 6.95, "correction_included_in_hse06_ev": 0.11, "bonds_of_the_added_Cr": "O at 1.88, O at 1.93, O at 1.94, O at 2.00, O at 2.01 Å", "atoms_with_most_spin": [{"atom": "Cr108", "spin": 2.79}], "unpaired_electrons_tried_in_either_method": [1, 3], "starts": {"HSE06": 2, "r²SCAN": 19}, "largest_force_ev_per_angstrom": 0.043, "relaxed_positions_of_atoms_that_moved_over_0.15_angstrom": {"O1": [10.85, 10.18, 6.69], "O2": [0.31, 4.57, 8.8], "O3": [2.73, 1.75, 4.1], "O7": [5.22, 0.35, 3.28], "O9": [2.43, 9.14, 10.47], "O10": [4.18, 2.69, 10.14], "O11": [0.46, 1.13, 2.4], "O12": [7.79, 1.81, 2.9], "O13": [2.32, 1.65, 0.56], "O14": [1.17, 3.9, 0.48], "O15": [4.57, 7.42, 9.72], "O17": [1.42, 7.52, 3.95], "O20": [2.7, 5.84, 1.55], "O22": [7.06, 7.34, 0.69], "O23": [0.34, 4.15, 5.88], "O24": [10.39, 2.73, 7.71], "O25": [10.68, 10.01, 1.53], "O26": [4.75, 7.82, 1.32], "O28": [11.09, 7.11, 10.49], "O31": [9.4, 11.37, 8.77], "O32": [9.62, 5.6, 0.65], "O33": [9.99, 3.25, 2.04], "O37": [9.45, 9.07, 10.42], "O38": [9.24, 1.18, 0.83], "O41": [6.76, 10.11, 9.2], "O42": [8.49, 10.2, 3.55], "O43": [9.98, 7.83, 4.52], "O48": [4.57, 10.43, 11.15], "O50": [11.06, 10.21, 4.06], "O51": [1.14, 7.88, 1.1], "O52": [3.01, 10.18, 2.73], "O55": [4.78, 5.64, 3.33], "O58": [7.28, 7.52, 9.36], "O62": [7.07, 1.85, 10.85], "O63": [0.53, 8.44, 8.56], "O64": [7.08, 9.89, 0.81], "O65": [9.33, 6.23, 8.82], "O66": [7.45, 4.62, 1.95], "O67": [2.25, 6.02, 10.23], "O68": [5.85, 4.88, 8.3], "O69": [3.94, 2.99, 2.25], "O71": [7.87, 4.2, 10.22], "O72": [5.06, 4.86, 0.2], "Zr74": [3.07, 7.62, 0.21], "Zr75": [6.78, 1.2, 4.43], "Zr77": [6.03, 8.59, 10.56], "Zr80": [3.7, 0.83, 1.99], "Zr82": [8.16, 0.04, 10.56], "Zr85": [1.05, 6.46, 8.53], "Zr86": [8.97, 7.12, 10.62], "Zr87": [11.56, 9.19, 10.79], "Zr88": [6.02, 3.33, 9.75], "Zr91": [3.65, 3.54, 4.49], "Zr95": [1.0, 0.72, 4.37], "Zr96": [1.44, 3.43, 7.44], "Zr98": [7.72, 6.62, 7.55], "Zr101": [2.77, 0.2, 10.0], "Zr103": [1.43, 8.75, 6.66], "Zr104": [9.03, 5.79, 2.7], "Cr108": [2.99, 6.54, 3.4]}}, {"charge": "−2", "unpaired_electrons": 4, "carriers": "on or beside the defect", "lowest_of_the_charges_tried_at_fermi_levels": "above 3.78 eV", "formation_energy_in_r2scan_ev": 10.24, "correction_included_in_hse06_ev": 0.35, "bonds_of_the_added_Cr": "O at 1.99, O at 2.02, O at 2.05, O at 2.17, O at 2.19 Å", "atoms_with_most_spin": [{"atom": "Cr108", "spin": 3.64}], "other_minima": [{"uncorrected_energy_over_this_in_hse06_ev": 0.37, "unpaired_electrons": 4}], "unpaired_electrons_tried_in_either_method": [0, 2, 4], "starts": {"HSE06": 3, "r²SCAN": 13}, "largest_force_ev_per_angstrom": 0.027, "relaxed_positions_of_atoms_that_moved_over_0.15_angstrom": {"O1": [10.86, 10.15, 6.65], "O7": [5.24, 0.36, 3.25], "O9": [2.44, 9.12, 10.47], "O10": [4.18, 2.75, 10.11], "O11": [0.51, 1.12, 2.39], "O13": [2.34, 1.63, 0.53], "O14": [1.18, 3.88, 0.48], "O15": [4.57, 7.42, 9.68], "O17": [1.36, 7.6, 4.12], "O20": [2.72, 5.81, 1.45], "O22": [7.12, 7.33, 0.69], "O24": [10.35, 2.68, 7.74], "O25": [10.72, 10.02, 1.53], "O26": [4.83, 7.84, 1.22], "O28": [11.1, 7.1, 10.51], "O31": [9.41, 11.32, 8.75], "O32": [9.66, 5.59, 0.7], "O33": [10.01, 3.14, 2.04], "O36": [2.12, 4.87, 4.28], "O37": [9.45, 9.05, 10.42], "O38": [9.22, 1.13, 0.81], "O47": [3.93, 7.82, 4.77], "O48": [4.58, 10.43, 11.11], "O51": [1.16, 7.87, 1.11], "O52": [3.05, 10.14, 2.68], "O55": [4.82, 5.7, 3.33], "O58": [7.3, 7.48, 9.36], "O61": [0.48, 0.2, 10.25], "O62": [7.08, 1.85, 10.84], "O63": [0.53, 8.44, 8.55], "O64": [7.08, 9.89, 0.78], "O65": [9.39, 6.22, 8.81], "O67": [2.25, 6.06, 10.18], "O68": [5.84, 4.87, 8.3], "O69": [3.93, 2.98, 2.26], "O71": [7.89, 4.21, 10.24], "O72": [5.12, 4.83, 0.24], "Zr74": [3.08, 7.6, 0.22], "Zr77": [6.04, 8.54, 10.54], "Zr80": [3.72, 0.81, 1.95], "Zr82": [8.15, 0.02, 10.54], "Zr85": [1.01, 6.45, 8.52], "Zr86": [9.0, 7.09, 10.62], "Zr87": [11.56, 9.18, 10.79], "Zr88": [6.03, 3.34, 9.75], "Zr91": [3.62, 3.55, 4.49], "Zr95": [0.99, 0.73, 4.37], "Zr99": [3.25, 3.83, 0.62], "Zr101": [2.77, 0.16, 9.97], "Zr104": [9.06, 5.86, 2.73], "Cr108": [3.02, 6.67, 3.42]}}]}